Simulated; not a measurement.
{"formula": "Ba20Al5Ru7O44", "space_group": "Pm", "property": "relaxed structure and formation energy", "method": {"name": "r²SCAN", "program": "dft", "known_error": "On oxides and halides in our tests, it missed measured formation enthalpies by 0.07 eV per atom and volumes by 1% on average. Its competing phases and elements may have used any of our builds. Put on one zero, their energies agreed within 0.13 meV per atom in nine of ten, but about one magnetic run in fifty ended in another state."}, "notes": ["A learned potential took the relaxation's first steps, and DFT finished it. No distortion of lower symmetry was looked for, except any that an order of spins or orbitals brings, so the crystal may be unstable against one.", "The hull is built from a list of measured and predicted phases of these elements, in the same method. Most of those were relaxed by a learned potential and then loosely by DFT, which in a few left the potential's cell as it was.", "In our tests the cohesive energies of 22 transition metals missed by 0.4 eV per atom on average, and a compound carries its elements' errors in proportion.", "The states at the Fermi level are averaged over about 0.1 eV.", "A label such as Ba1 counts that element's sites, in the structure's order.", "The formation energy is relative to bcc Ba, fcc Al, hcp Ru and O₂ molecules.", "Our list of phases has no other structure of this formula, so none was compared.", "Without a U, r²SCAN can turn an insulating oxide or halide with moments into a metal.", "The calculation leaves out spin–orbit coupling, which is strong on Ru, and can change or remove the moments, and with them the order and any gap.", "r²SCAN can give a metal moments that are too large, or that the real one lacks, and can choose the wrong order."], "caution": "Some of these results are doubtful; see the notes after them.", "structure": {"cell": {"a": 11.095, "b": 5.768, "c": 18.744, "beta": 90}, "sites": [["Ba", "1a", 0, 0, 0], ["Ba", "1a", 0.0681, 0, 0.7347], ["Ba", "1a", 0.1563, 0, 0.2023], ["Ba", "1a", 0.2321, 0, 0.5384], ["Ba", "1a", 0.3593, 0, 0.0354], ["Ba", "1a", 0.4504, 0, 0.7014], ["Ba", "1a", 0.5214, 0, 0.244], ["Ba", "1a", 0.5998, 0, 0.5031], ["Ba", "1a", 0.6779, 0, 0.9188], ["Ba", "1a", 0.9248, 0, 0.432], ["Ba", "1b", 0.0125, 0.5, 0.6055], ["Ba", "1b", 0.0978, 0.5, 0.3504], ["Ba", "1b", 0.1752, 0.5, 0.9242], ["Ba", "1b", 0.4239, 0.5, 0.4267], ["Ba", "1b", 0.5032, 0.5, 0.847], ["Ba", "1b", 0.5796, 0.5, 0.1067], ["Ba", "1b", 0.6614, 0.5, 0.6485], ["Ba", "1b", 0.7429, 0.5, 0.3158], ["Ba", "1b", 0.8564, 0.5, 0.81], ["Ba", "1b", 0.9427, 0.5, 0.1477], ["Al", "1a", 0.2894, 0, 0.3642], ["Al", "1a", 0.3095, 0, 0.8626], ["Al", "1a", 0.8466, 0, 0.6048], ["Al", "1b", 0.7882, 0.5, 0.4894], ["Al", "1b", 0.8104, 0.5, 0.9855], ["Ru", "1a", 0.7524, 0, 0.1097], ["Ru", "1a", 0.7565, 0, 0.739], ["Ru", "1a", 0.8438, 0, 0.2436], ["Ru", "1b", 0.2523, 0.5, 0.7404], ["Ru", "1b", 0.2567, 0.5, 0.1067], ["Ru", "1b", 0.3432, 0.5, 0.606], ["Ru", "1b", 0.347, 0.5, 0.2403], ["O", "1a", 0.0071, 0, 0.5817], ["O", "1a", 0.1472, 0, 0.4035], ["O", "1a", 0.194, 0, 0.925], ["O", "1a", 0.4092, 0, 0.4233], ["O", "1a", 0.4519, 0, 0.9023], ["O", "1a", 0.5901, 0, 0.0828], ["O", "1a", 0.6755, 0, 0.6436], ["O", "1a", 0.7415, 0, 0.3254], ["O", "1a", 0.8603, 0, 0.8228], ["O", "1a", 0.9259, 0, 0.145], ["O", "1b", 0.0908, 0.5, 0.7685], ["O", "1b", 0.1739, 0.5, 0.2044], ["O", "1b", 0.2387, 0.5, 0.5249], ["O", "1b", 0.3597, 0.5, 0.0248], ["O", "1b", 0.425, 0.5, 0.7039], ["O", "1b", 0.5091, 0.5, 0.2684], ["O", "1b", 0.6473, 0.5, 0.447], ["O", "1b", 0.6923, 0.5, 0.9251], ["O", "1b", 0.9063, 0.5, 0.4275], ["O", "1b", 0.9531, 0.5, 0.9465], ["O", "2c", 0.1546, 0.263, 0.0743], ["O", "2c", 0.2314, 0.2735, 0.6617], ["O", "2c", 0.2969, 0.2521, 0.8101], ["O", "2c", 0.3015, 0.25, 0.3106], ["O", "2c", 0.3693, 0.27, 0.1603], ["O", "2c", 0.4433, 0.263, 0.5733], ["O", "2c", 0.6521, 0.2361, 0.7748], ["O", "2c", 0.7309, 0.2298, 0.1899], ["O", "2c", 0.7971, 0.25, 0.0389], ["O", "2c", 0.8022, 0.247, 0.542], ["O", "2c", 0.8647, 0.2248, 0.6869], ["O", "2c", 0.9462, 0.238, 0.2748]], "relaxed_in": "r²SCAN", "before_relaxation": {"source": "a guess, made by putting other elements into another crystal's structure, and relaxing or resizing it with learned potentials", "space_group": "Pm", "cell": {"a": 11.121, "b": 5.758, "c": 18.662, "beta": 90.01}, "sites": [["Ba", "1a", 0, 0, 0], ["Ba", "1a", 0.0655, 0, 0.7336], ["Ba", "1a", 0.1478, 0, 0.2004], ["Ba", "1a", 0.2256, 0, 0.5366], ["Ba", "1a", 0.3552, 0, 0.0364], ["Ba", "1a", 0.4409, 0, 0.6986], ["Ba", "1a", 0.5156, 0, 0.2439], ["Ba", "1a", 0.5898, 0, 0.5015], ["Ba", "1a", 0.6721, 0, 0.9231], ["Ba", "1a", 0.9134, 0, 0.4199], ["Ba", "1b", 0.0087, 0.5, 0.6045], ["Ba", "1b", 0.0882, 0.5, 0.3467], ["Ba", "1b", 0.1755, 0.5, 0.9281], ["Ba", "1b", 0.4143, 0.5, 0.4299], ["Ba", "1b", 0.4969, 0.5, 0.8464], ["Ba", "1b", 0.5718, 0.5, 0.1055], ["Ba", "1b", 0.6511, 0.5, 0.644], ["Ba", "1b", 0.7333, 0.5, 0.3118], ["Ba", "1b", 0.857, 0.5, 0.8084], ["Ba", "1b", 0.9401, 0.5, 0.1463], ["Al", "1a", 0.2812, 0, 0.3618], ["Al", "1a", 0.3061, 0, 0.8613], ["Al", "1a", 0.8413, 0, 0.6009], ["Al", "1b", 0.7826, 0.5, 0.4872], ["Al", "1b", 0.8076, 0.5, 0.9836], ["Ru", "1a", 0.7502, 0, 0.1096], ["Ru", "1a", 0.7498, 0, 0.7368], ["Ru", "1a", 0.8337, 0, 0.2353], ["Ru", "1b", 0.2509, 0.5, 0.7363], ["Ru", "1b", 0.2544, 0.5, 0.1111], ["Ru", "1b", 0.3352, 0.5, 0.6107], ["Ru", "1b", 0.338, 0.5, 0.2364], ["O", "1a", 0.002, 0, 0.5856], ["O", "1a", 0.1369, 0, 0.3985], ["O", "1a", 0.194, 0, 0.9262], ["O", "1a", 0.3966, 0, 0.4245], ["O", "1a", 0.451, 0, 0.8987], ["O", "1a", 0.5873, 0, 0.0796], ["O", "1a", 0.6691, 0, 0.6422], ["O", "1a", 0.7327, 0, 0.3209], ["O", "1a", 0.8519, 0, 0.8193], ["O", "1a", 0.9242, 0, 0.1406], ["O", "1b", 0.086, 0.5, 0.7622], ["O", "1b", 0.164, 0.5, 0.2052], ["O", "1b", 0.2328, 0.5, 0.5259], ["O", "1b", 0.3554, 0.5, 0.0253], ["O", "1b", 0.4256, 0.5, 0.705], ["O", "1b", 0.5013, 0.5, 0.2651], ["O", "1b", 0.639, 0.5, 0.4479], ["O", "1b", 0.6944, 0.5, 0.919], ["O", "1b", 0.8967, 0.5, 0.4229], ["O", "1b", 0.9516, 0.5, 0.9466], ["O", "2c", 0.1511, 0.2645, 0.074], ["O", "2c", 0.2272, 0.267, 0.6595], ["O", "2c", 0.2909, 0.2525, 0.8089], ["O", "2c", 0.297, 0.25, 0.3081], ["O", "2c", 0.3655, 0.2663, 0.1595], ["O", "2c", 0.4371, 0.2656, 0.5729], ["O", "2c", 0.6493, 0.2368, 0.7711], ["O", "2c", 0.7231, 0.2331, 0.1867], ["O", "2c", 0.7901, 0.2491, 0.0369], ["O", "2c", 0.7988, 0.246, 0.5402], ["O", "2c", 0.8551, 0.2238, 0.6868], ["O", "2c", 0.9363, 0.236, 0.2724]]}}, "values": {"formation_energy_eV_per_atom": -2.602, "energy_above_hull_meV_per_atom": 0, "cohesive_energy_eV_per_atom": 5.6, "band_gap_eV": 0.0, "states_at_fermi_level_per_eV_per_atom": 0.09, "unenhanced_sommerfeld_coefficient_mJ_per_K2_per_mol_of_atoms": 0.21, "density_g_per_cm3": 5.94, "volume_Å3_per_atom": 15.78, "magnetic_order": "ferrimagnetic", "kind_of_order_is_decided_in_this_method": false, "net_moment_μB_per_formula_unit": 2.58, "dimensions_of_bonding": 3, "is_polar": true, "nearest_neighbours_Å": {"Al–O": 1.73, "Ru–O": 1.86, "Ba–O": 2.5}, "neighbours": {"Ba1, Ba12 and Ba15": "9 O (8 at 2.56 to 3.12 and 1 at 3.63 to 3.69 Å), 1 Ru at 3.43 to 3.45 Å and 2 Al at 3.58 to 3.61 Å", "Ba2": "10 O at 2.75 to 3.25 Å [1 more O at 3.83 Å]", "Ba3, Ba6, Ba17 and Ba20": "11 O at 2.72 to 3.12 Å", "Ba4, Ba5, Ba18 and Ba19": "9 O at 2.63 to 2.92 Å", "Ba7 and Ba16": "11 O (10 at 2.77 to 3.13 and 1 at 3.58 to 3.63 Å), 1 Al at 3.42 Å and 4 Ru at 3.46 to 3.60 Å", "Ba8": "9 O (6 at 2.59 to 2.76, 2 at 3.11 and 1 at 3.68 Å) and 3 Al (1 at 3.34 and 2 at 3.57 Å)", "Ba9, Ba13 and Ba14": "9 O at 2.50 to 3.23 Å", "Ba10": "9 O (1 at 2.52 and 8 at 2.85 to 3.26 Å)", "Ba11": "11 O at 2.75 to 3.54 Å and 3 Al (1 at 3.31 and 2 at 3.42 Å)", "Al1, Al2, Al4 and Al5": "4 O at 1.73 to 1.77 Å [AlO₄ tetrahedron, angles 108 to 115°]", "Al3": "6 O at 1.83 to 2.03 Å [AlO₆ octahedron, uneven bonds, angles 80 to 96°]", "Ru1, Ru3, Ru4, Ru5, Ru6 and Ru7": "6 O at 1.86 to 2.08 Å [RuO₆ octahedron, uneven bonds, angles 78 to 96°]", "Ru2": "6 O at 1.91 to 2.02 Å [RuO₆ octahedron, angles 80 to 94°]", "O1": "1 Al at 1.83 Å and 5 Ba (1 at 2.63, 2 at 2.92 and 2 at 2.95 Å)", "O2, O5 and O17": "1 Al at 1.74 to 1.75 Å and 4 Ba (2 at 2.51 to 2.70 and 2 at 3.10 to 3.12 Å)", "O3 and O20": "1 Al at 1.74 Å and 4 Ba at 2.50 to 3.10 Å", "O4, O18 and O19": "1 Al at 1.73 to 1.75 Å and 5 Ba (4 at 2.56 to 2.92 and 1 at 3.54 to 3.63 Å)", "O6, O11, O16, O21, O26, O27 and O32": "1 Ru at 1.86 to 1.91 Å and 5 Ba at 2.62 to 3.26 Å", "O7 and O31": "1 Ru at 2.00 to 2.02 Å, 1 Al at 2.02 to 2.03 Å (Ru–O–Al 84°) and 4 Ba at 2.72 to 2.89 Å", "O8, O9, O13 and O14": "1 Ru at 1.91 to 1.95 Å and 5 Ba (4 at 2.71 to 2.93 and 1 at 3.63 to 3.69 Å)", "O10, O12, O15, O22, O25 and O28": "2 Ru at 1.98 to 2.08 Å (82 to 84° apart) and 4 Ba at 2.76 to 2.99 Å", "O23, O24 and O29": "1 Al at 1.76 Å, 1 Ru at 2.00 to 2.02 Å (Al–O–Ru 167 to 168°) and 4 Ba at 2.77 to 3.25 Å", "O30": "2 Al at 1.77 and 1.91 Å (169° apart) and 4 Ba at 2.76 to 3.00 Å"}, "shortest_distances_of_other_pairs_Å": {"Ru–Ru": 2.7, "Al–Ru": 2.71, "Ba–Al": 3.29, "Ba–Ru": 3.36, "Al–Al": 3.66, "Ba–Ba": 3.72}, "lowest_mixture_of_other_formulas": [{"formula": "Ba5AlRu2O11", "space_group": "Pnma", "share_of_atoms": 0.5, "formation_energy_eV_per_atom": -2.537, "structure_is_from": "the Materials Project"}, {"formula": "Ba5Ru2O10", "space_group": "C222_1", "share_of_atoms": 0.336, "formation_energy_eV_per_atom": -2.357, "structure_is_by_analogy": true}, {"formula": "Ba3Al4O9", "space_group": "P-1", "share_of_atoms": 0.147, "formation_energy_eV_per_atom": -3.273, "structure_is_by_analogy": true}, {"formula": "Ba4Al2O7", "space_group": "Cmce", "share_of_atoms": 0.017, "formation_energy_eV_per_atom": -3.105, "structure_is_from": "the Materials Project"}], "energy_above_that_mixture_meV_per_atom": -8}, "notes_on_the_results": {"notes": ["Through its 9 to 11 O, each Ba shares faces with 5 to 8 Ba, 0 to 3 Al and 0 to 5 Ru, edges with 1 to 4 Ba and 0 to 2 Al, and corners with 4 to 10 Ba, 0 to 2 Al and 0 to 4 Ru. Through its 4 to 6 O, each Al shares faces with 0 to 7 Ba and 0 to 1 Ru, edges with 0 to 7 Ba, and corners with 2 to 4 Ba, 0 to 2 Al (Al–O–Al 169°) and 0 to 2 Ru. Through its 6 O, each Ru shares faces with 7 Ba, 0 to 1 Al and 0 to 1 Ru, and corners with 4 to 6 Ba and 0 to 2 Al.", "The Ba₅Ru₂O₁₀ in the mixture lies 10 meV per atom below a measured form, which is in space group P6_3/mmc (COD 4030644).", "The relaxed crystal is itself among the listed phases, one built by analogy with a form of Ba₂₀Ga₅Ru₇O₄₄.", "The magnetic order is undecided, since the lowest states are too close to rank with confidence.", "Its Fermi level lies about 0.3 eV above a gap of about 0.4 eV, with 2 electrons between them for every 76 atoms."]}, "run_times": {"relaxation_and_ground_state": ["The learned potential PET-MAD, first guess at the structure, which DFT may not use (76 atoms): 32 s on 4 vCPUs (AMD EPYC).", "r²SCAN single point, 74 runs: from 18 s (76 atoms, 16 k-points, light settings) to 6.2 min (152 atoms, 36 k-points, spin-polarised) on 16 vCPUs, summing to 2.1 h.", "r²SCAN relaxation, 8 runs: from 2.0 min (76 atoms, 36 k-points, 9 steps) to 12 min (76 atoms, 36 k-points, spin-polarised, 15 steps) on 16 vCPUs, summing to 48 min.", "r²SCAN relaxation (152 atoms, 25 k-points, spin-polarised, 16 steps): 48 min on 32 vCPUs (Intel Xeon).", "r²SCAN single point with band energies, 2 runs (76 atoms, 72 k-points, spin-polarised): 5.0 min (bands at 72 k-points) and 15 min (bands at 91 k-points) on 16 vCPUs.", "Together these used 77 vCPU-hours."]}}